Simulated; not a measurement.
{"fragment": "Ru(Me-amd)2(CO)2", "formula": "RuC10H18N4O2", "covered_by": "NH*, 6 in the cell, or 3.8 a nm²", "abbreviations": {"Me-amd": "N,N'-dimethylacetamidinate, C4H9N2"}, "face": "Ru(0001)", "about": "Part of a network of reactions for the thermal atomic layer deposition of Ru on itself. The slab was cut from the crystal at rev-vdW-DF2's lattice (a = 2.711, c = 4.276 Å), and is 6.4 Å thick, with its lowest 50% of atoms held. In rev-vdW-DF2's tests of this slab with Cl, CO and an adatom, a finer k-mesh than the energies' moved an energy of adsorption by up to 0.01 eV (0.5%), a wider cell (where the site was the same) by 0.01 eV (0.6%), and more held layers by 0.07 eV (3.3%), where the percentages are of those energies' mean size.", "method": "Plane-wave PAW DFT in our DFT code. rev-vdW-DF2 made the structures and vibrations, from starts that learned potentials proposed, and r²SCAN+rVV10, optB88-vdW and RPBE are single points on those structures. optB88-vdW is close kin to rev-vdW-DF2, so their agreement shows little. RPBE has no dispersion, so it binds large fragments too weakly, to the slab and to each other. A star marks what is adsorbed. Energies are electronic, with no zero-point energy unless they say so. PET-MAD ran with D3 dispersion. The slab is Ru100, with its lowest 50 atoms held, in a cell of 1.59 nm² by 27.5 Å, with a dipole correction. Its k-mesh is 2×2 shifted for structures and 3×3 shifted for energies, which are extrapolated from a Gaussian smearing of 0.2 eV. Each energy had a search for lower electronic states. rev-vdW-DF2's also tested for a magnet, and the other methods have spin only where it found one. In a bond or a structure the slab's atoms are marked (s) and the layer's (l), and z is from the slab's highest atom under the layer alone. Atoms count as bonded within 1.22 times the sum of their covalent radii plus 0.1 Å, and hollows of different stacking aren't told apart. Wavenumbers are with the slab held still, so by the reduced mass the stretch of a bond to one of its atoms is too low, by up to about half where that atom is much the lighter. The layer is held still too, so the stretch of a heavy atom's bond to one of its light atoms can be several times too low. The layer's copies are spectators, and whatever the equation names is added to them. Every structure has that same count, which stay whole on the slab but are arranged anew, and its energy is taken against the layer alone, as its own search arranged it, which needn't be the lowest way. What is added can squeeze the spectators into the rest of a small cell, which can cost more than on a wide face at this coverage. Only a metal atom that is added, bare or in a complex, may bond to spectators, and not if one of its ligands is their like. Any other bond to one counts as another species, and so as another step. Whether such a layer would form, or last at a process's temperature, isn't tested here.", "the_layer_alone_in_rev-vdW-DF2": {"copies_by_their_bonds": {"N to 3 Ru": 6}}, "known_errors": ["Against 9 binding energies of H, O and small molecules on Ru, Rh and Ir, derived from measurements, the mean absolute error was 0.33 eV (29% of the mean size) in rev-vdW-DF2, 0.49 (43%) in r²SCAN+rVV10, 0.33 (29%) in optB88-vdW and 0.29 (25%) in RPBE. In rev-vdW-DF2, all of them were too strong. RPBE's error is mostly that of NH₃ and two alkanes, which it binds too weakly or not at all. In rev-vdW-DF2, 7 differences between them of over 0.2 eV (0.61 on average) were 25% off, and 100% had the right sign. So rev-vdW-DF2 missed our pass mark (0.2 eV and 25%, with differences under 50% off and 85% right in sign). Trends between faces are barely tested. No measured case had a halogen, a precursor or a large ligand, or was on Mo or a compound.", "In all 26 whole reactions that were checked against tabulated enthalpies (of metal halides, carbonyls and RuO₄), all four methods put the way from the gaseous precursor to the film too far uphill, by a mean 1.6 to 1.9 eV a molecule (47% to 57% of the mean size). Their spread doesn't show this error, and how it's shared among the steps is unknown.", "That check is of clean faces. Among spectators only two values were checked, water's binding among O on Ru and CO's barrier to burning among O on Rh (with 0.44 of a layer, against the measured 0.5), and the mean absolute error was 0.18 eV (20% of the mean size) in rev-vdW-DF2, 0.33 (37%) in r²SCAN+rVV10, 0.18 (21%) in optB88-vdW and 0.27 (30%) in RPBE. These are too few for a pass.", "A lower arrangement may exist. A fragment that is no step's reactant has seldom had such a start.", "Of 161 random states and tops on covered faces, a search twice as long from another seed found one lower by over 0.1 eV for 29 (18%), by 1.12 eV at most, and only a higher one for 25. It found one for 1 of the 2 that had none.", "In 14 random cases with no spin in the narrower cells, VASP's r²SCAN+rVV10 gave the saddles' heights over their two ends within 0.008 eV of this program's on average (1.0% of their mean size), and 0.04 eV at worst."], "search": "The learned potential PET-MAD relaxed 56 starts, and then 32 changes to the lowest. The starts brought the free molecule down onto the layer or into a hole in it, or took its poses from the clean face, so a lower form may lie behind a barrier. One more had DFT's state on the clean face, held while the spectators settled. Another learned potential relaxed the lowest again. DFT relaxed 7 of the proposed structures. The given state is from one that was taken from the path of a step.", "reaction": "Ru(Me-amd)2(CO)2(g) → Ru(Me-amd)2(CO)2*", "its_energy_eV": {"covered": {"rev-vdW-DF2": -3.71, "r²SCAN+rVV10": -4.46, "optB88-vdW": -3.62, "RPBE": 0.48, "range": "4.94 eV, 161% of their mean size (0.84 eV without RPBE)", "signs": "differ, but only by RPBE's"}, "clean": {"rev-vdW-DF2": -4.72, "r²SCAN+rVV10": -5.53, "optB88-vdW": -4.61, "RPBE": -0.78}}, "rise_from_the_clean_face_eV": {"rev-vdW-DF2": 1.01, "r²SCAN+rVV10": 1.07, "optB88-vdW": 0.99, "RPBE": 1.27, "range": "0.28 eV, 26% of their mean size (0.08 eV without RPBE)", "signs": "agree"}, "entrance": "PET-MAD pressed the molecule through the layer onto the slab and lifted it off in several ways, and DFT relaxed only the highest point of the lowest one or two, with the height of its centre held and springs that keep its bonds from stretching far, which can raise it. A point whose layer then moved by over 0.8 Å is passed over, so the easiest way in may be lower. It lay 2.1 Å from the slab, and at -0.46 eV against the free molecule in rev-vdW-DF2. So no clear barrier over the gas was seen, but the potential may hide one further in. The layer moved by up to 0.3 Å in that relaxation, so a point further in may lie higher.", "in_rev-vdW-DF2": {"bonded": "Ru to 2 Ru; N to 1 Ru (×3); N to 2 Ru; C to 1 Ru", "bonded_on_the_clean_face": "Ru to 2 Ru; N to 1 Ru (×3); H to 1 Ru; N to 2 Ru; C to 1 Ru", "bonds_to_the_slab_Å": {"Ru1–Ru(s)": [2.75, 2.83], "N6–Ru(s)": [2.14], "N12–Ru(s)": [2.19], "N21–Ru(s)": [2.16, 2.24], "N27–Ru(s)": [2.16], "C34–Ru(s)": [1.99]}, "own_bonds_Å": {"C2–N6": 1.47, "N6–C7": 1.32, "C7–C8": 1.51, "Ru1–N12": 2.21, "C7–N12": 1.4, "N12–C13": 1.48, "C17–N21": 1.47, "Ru1–C22": 2.13, "N21–C22": 1.43, "C22–C23": 1.51, "Ru1–N27": 2.17, "C22–N27": 1.39, "N27–C28": 1.47, "Ru1–C32": 1.85, "C32–O33": 1.17, "Ru1–C34": 2.04, "C34–O35": 1.21}, "bader_charge_e": -1.04, "bader_charges_e": {"Ru1": 0.72, "C2": 0.32, "N6": -1.09, "C7": 0.93, "C8": 0.01, "N12": -1.01, "C13": 0.29, "C17": 0.32, "N21": -0.97, "C22": 0.65, "C23": 0.04, "N27": -1.0, "C28": 0.32, "C32": 0.82, "O33": -1.15, "C34": 0.64, "O35": -1.13}, "work_function_eV": {"the_layer_alone": 4.18, "with_it": 3.59}, "wavenumbers_cm-1": "50 62 76 91 93 102 120 124 140 148 154 178 187 197 214 220 223 225 238 252 271 277 287 290 311 315 356 371 395 402 406 410 418 439 454 471 490 503 517 535 542 553 570 582 599 750 781 916 940 989 1002 1002 1006 1052 1063 1078 1080 1082 1086 1090 1093 1120 1122 1219 1254 1307 1335 1347 1360 1363 1384 1385 1387 1400 1406 1410 1417 1418 1426 1432 1444 1449 1454 1472 1508 1605 1887 2713 2862 2876 2904 2910 2922 2937 2944 2964 2969 2977 2984 2987 3021 3027 3038 3075 3089", "to_the_nearest_spectators_Å": ["H24–H(l) 2.04", "H5–H(l) 2.49", "H14–N(l) 2.51"], "structure_Å": "Ru1 0.00 0.00 2.31; C2 -3.88 2.45 2.78; H3 -4.71 2.05 2.16; H4 -3.90 1.92 3.74; H5 -4.10 3.52 2.95; N6 -2.62 2.27 2.05; C7 -1.49 2.43 2.72; C8 -1.49 2.97 4.13; H9 -0.84 2.38 4.79; H10 -1.08 4.00 4.11; H11 -2.48 3.02 4.57; N12 -0.26 2.18 2.11; C13 0.87 2.89 2.76; H14 1.80 2.54 2.29; H15 0.94 2.70 3.84; H16 0.79 3.98 2.58; C17 -3.42 -0.74 2.48; H18 -4.10 -0.13 1.84; H19 -3.09 -0.06 3.28; H20 -4.04 -1.55 2.90; N21 -2.26 -1.28 1.75; C22 -1.24 -1.70 2.65; C23 -1.64 -2.22 4.01; H24 -2.18 -3.18 3.91; H25 -0.77 -2.39 4.64; H26 -2.30 -1.53 4.54; N27 -0.07 -2.15 2.04; C28 0.87 -2.94 2.85; H29 1.03 -2.50 3.85; H30 1.83 -2.97 2.33; H31 0.51 -3.98 2.94; C32 0.39 0.11 4.12; O33 0.67 0.17 5.25; C34 1.97 -0.12 1.78; O35 3.03 -0.21 2.36; Ru(s) -1.51 -0.23 -0.08; Ru(s) 1.32 -0.16 -0.10; Ru(s) -2.80 2.17 -0.08; Ru(s) -0.11 2.20 -0.07; Ru(s) -2.77 -2.48 0.03; Ru(s) -0.03 -2.51 -0.09; H(l) -2.77 -4.16 2.21; H(l) -5.60 5.37 2.21; N(l) 4.00 2.94 1.14"}, "run_times": ["a search for a fragment's layers with the learned potential PET-MAD (162 atoms): 2,599 s on 16 vCPUs (AMD EPYC).", "anneals by molecular dynamics, and relaxations with a learned potential, and not DFT (112 atoms): 93 s on one shared H100.", "relaxations with a learned potential, and not DFT, 2 runs (112 to 147 atoms): 1 to 2 s each on one shared H100.", "rev-vdW-DF2 relaxation of a slab in our DFT code, 11 runs (112 to 147 atoms): 84 to 3,118 s each on 16 vCPUs (AMD EPYC, Intel Xeon).", "rev-vdW-DF2 single point on a slab in our DFT code, with a search for lower electronic states, 5 runs (112 atoms): 53 to 1,368 s each on 16 vCPUs (AMD EPYC).", "a search for a fragment's poses with the learned potential PET-MAD (135 atoms): 962 s on 16 vCPUs (AMD EPYC).", "a search for a fragment's poses among spectators with the learned potential PET-MAD (147 atoms): 1,818 s on 16 vCPUs (AMD EPYC).", "a search for spectators' places around a held fragment with the learned potential PET-MAD (147 atoms): 146 s on 16 vCPUs (AMD EPYC).", "r²SCAN+rVV10 single point on a slab in our DFT code, with a search for lower electronic states, 4 runs (112 to 147 atoms): 317 to 642 s each on 16 vCPUs (AMD EPYC).", "optB88-vdW single point on a slab in our DFT code, with a search for lower electronic states, 4 runs (112 to 147 atoms): 142 to 262 s each on 16 vCPUs (AMD EPYC, Intel Xeon).", "RPBE single point on a slab in our DFT code, with a search for lower electronic states, 4 runs (112 to 147 atoms): 80 to 167 s each on 16 vCPUs (AMD EPYC, Intel Xeon).", "a run of our DFT code that needed more memory, 2 runs (147 atoms): 355 to 605 s each on 16 vCPUs (AMD EPYC, Intel Xeon).", "rev-vdW-DF2 single point on a slab in our DFT code, with a search for lower electronic states, 2 runs (147 atoms): 439 to 565 s each on 32 vCPUs (AMD EPYC).", "rev-vdW-DF2 force constants of an adsorbate by finite differences in our DFT code, 6 runs (147 atoms): 1,204 to 2,267 s each on 16 vCPUs (AMD EPYC, Intel Xeon).", "rev-vdW-DF2 relaxation with a molecule's height held in our DFT code, with the learned potential PET-MAD choosing the steps, 2 runs (147 atoms): 753 to 995 s each on 16 vCPUs (AMD EPYC)."]}